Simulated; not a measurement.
{"formula": "YPt5Sn2", "space_group": "Immm", "property": "optical response and colour of a metal", "method": {"name": "r²SCAN", "program": "dft", "known_error": "In our tests on 21 metals, its reflectance near 633 nm missed the measured one by 4 percentage points in the median, but by 19 to 28 in copper, TiN and AuAl₂, and in an earlier test by 38 in VN."}, "notes": ["The spectrum is that of independent particles, without local fields or spin–orbit coupling. The free electrons' damping isn't calculated, but taken as 0.1 eV. The transitions between bands are smeared by 0.1 eV, and their lifetimes, which would smooth peaks and dips, are left out.", "A reflectance is a flat surface's at normal incidence, and the colour is that of its mirror reflection in daylight. They and ε are means over polarisations. The film is free-standing and has that mean ε, and the sunlight is AM1.5G. The sphere is far smaller than the wavelength, and a value for a range is a mean over photon energy.", "The lowest plasmon is taken as the first energy at which ε₁ rises through zero with an ε₂ under 2, or under 5 if that zero is sharp. The strongest peak of energy loss can lie far higher. Over 8 eV ε₁ often grazes zero, so the plasmon can be many eV wide, and another zero could have counted. Its energy hasn't been tested against measurement."], "caution": "The crystal's structure or ground state is in some doubt; see the notes after the results.", "structure": {"cell": {"a": 4.204, "b": 5.647, "c": 12.86}, "sites": [["Y", "2a", 0, 0, 0], ["Pt", "2d", 0.5, 0, 0.5], ["Pt", "8l", 0, 0.2426, 0.3854], ["Sn", "4j", 0.5, 0, 0.2861]], "relaxed_in": "r²SCAN", "starting_structure": "a guess, made by putting other elements into a known structure and scaling its cell"}, "values": {"unscreened_plasma_energy_of_free_electrons_eV": 4.22, "least_unscreened_plasma_energy_over_polarisations_eV": 2.58, "polarisation_of_plasmon_and_onset": "along a", "lowest_plasmon_eV": 13.07, "interband_onset_eV": null, "reflectance_percent": {"450 nm": 50, "550 nm": 53, "633 nm": 55, "650 nm": 55}, "permittivity_at_633_nm": {"ε1": -0.13, "ε2": 19}, "interband_ε2": {"0.5 eV": 52, "0.75 eV": 45, "1 eV": 31, "1.25 eV": 25, "1.5 eV": 20, "2 eV": 18, "3 eV": 14, "5 eV": 7.9}, "plasmonic_quality_−ε1/ε2_at_633_nm": 0.01, "colour_CIELAB": {"L*": 78, "a*": 0, "b*": 3, "C*": 3}, "sunlight_absorbed_by_an_opaque_piece_percent": 43, "daylight_through_a_10_nm_film_percent": 26, "width_of_hyperbolic_range_eV": 0.0, "absorption_of_a_small_sphere_in_water_um2_per_um3": {"400 to 700 nm": 14, "700 to 1350 nm": 5.1}, "mean_interband_ε2_from_800_to_2500_nm": 33}, "ground_state": {"method": "r²SCAN", "program": "dft", "energy_above_hull_meV_per_atom": 73, "magnetic_order": "none"}, "notes_on_the_results": {"notes": ["The free electrons' plasma energy is 4.22 eV (5.0 along a, 2.6 along b and 4.7 along c). The plasmon is given for light polarised along a, where the crystal conducts best. That polarisation's ε₁ first rises through zero at 1.65 eV, but with an ε₂ of 17 that is too damped to count as a plasmon. The lowest zero that is sharp, or has little loss, is the plasmon at 13.07 eV.", "For light polarised along a, the ε₂ of the transitions between bands is already over 1 at 0.3 eV, the lowest energy that is looked at, so no onset is given. A clear window, in which it stays under 1 just above the plasmon, is looked for only where the plasmon lies under 5 eV.", "At 633 nm, by axis, ε is −0.91 + 17i along a, 14 + 16i along b and −13 + 24i along c. Depending on the polarisation, it reflects 52% along a, 45% along b and 68% along c, a contrast of 24 points by the unrounded values.", "The absorption of a small sphere of it in water has no strong, clear peak between 0.5 and 5 eV, but rises to 58 μm² per μm³ by 5 eV. The sphere's plasmon needs ε₁ near −3.5 and a small ε₂.", "From 0.63 eV to 3.65 eV, ε₁ is negative for one polarisation and positive for another, and that is the widest of several such stretches. But to count as hyperbolic it has to be larger in size than ε₂ in both, and no such range is 0.05 eV wide. Within that stretch it comes nearest at 2.08 eV, where ε is 0.23 + 15i along a, 14 + 16i along b and −12 + 19i along c.", "The remaining notes are on the crystal's structure and ground state.", "The crystal's relaxation moved far from the starting structure."]}, "run_times": {"this_property": ["r²SCAN single point with independent-particle optics (8 atoms, 432 k-points, 141 bands, k·p interpolation between the k-points): 2.5 min on 4 vCPUs (AMD EPYC)."]}}